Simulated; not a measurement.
{"formula": "InTa4Se8", "space_group": "F-43m", "property": "band gap", "method": {"name": "HSE06, without phonons or spin–orbit coupling", "program": "dft", "known_error": "In our tests HSE06 left no gap in two magnets that are measured to have one of about 1 eV or more."}, "notes": ["The calculation keeps the crystal's symmetry, so it could miss a gap that needs orbitals or charges to order, or atoms to pair.", "An atomic sphere holds only a third to three quarters of a 4d or 5d ion's spin."], "caution": "Some of these results are doubtful; see the notes after them.", "values": {"band_gap_eV": 0.0, "sizes_of_the_largest_moments_within_atomic_spheres_μB": {"Ta": 0.14}}, "structure": {"cell": {"a": 10.579}, "sites": [["In", "4a", 0, 0, 0], ["Ta", "16e", 0.3984, 0.3984, 0.3984], ["Se", "16e", 0.1399, 0.1399, 0.1399], ["Se", "16e", 0.6336, 0.6336, 0.6336]], "relaxed_in": "r²SCAN", "starting_structure": "a calculated one from the Alexandria database"}, "ground_state": {"method": "r²SCAN", "program": "dft", "energy_above_hull_meV_per_atom": 22, "band_gap_eV": 0.0, "band_gap_with_spin_orbit_eV": 0.0, "magnetic_order": "ferromagnetic", "kind_of_order_is_decided_in_this_method": false}, "notes_on_the_results": {"notes": ["It isn't counted as a half-metal in HSE06: the minority spin has a gap of 0.84 eV, but the Fermi level lies at or beyond its upper edge.", "HSE06's run for the gap ends with other moments than the ground state's: the net moment per formula unit goes from 0.62 to 0.93 μB.", "The remaining notes are on the crystal's structure and ground state.", "The crystal lies 22 meV per atom above another structure of this formula, one built by analogy with a form of CrTa₄Se₈, in space group P6_3/mmc.", "The magnetic order is undecided, since the lowest states are too close to rank with confidence. DFT often gives a metal weak moments that the real one lacks, so this one's may not be real.", "The ground state's Fermi level lies about 0.3 eV above a gap of about 0.4 eV, with 1 electron between them for every 13 atoms.", "The moments vanish in a run with spin–orbit coupling, so the magnetic order that is given may exist only without it."]}, "run_times": {"this_property": ["HSE06 single point with band energies (13 atoms, 4×4×4 k-mesh, bands at 2 k-points, spin-polarised): 3.1 min on 16 vCPUs (Intel Xeon).", "PBEsol+U single point (13 atoms, 2×2×2 k-mesh, spin-polarised): 11 s on 4 vCPUs (Intel Xeon).", "PBEsol+U search for the lowest filling of the orbitals (13 atoms, 2×2×2 k-mesh, spin-polarised, light settings): 4.7 min on 4 vCPUs (Intel Xeon).", "PBEsol+U single point (13 atoms, 2×2×2 k-mesh, spin-polarised): 8 s on 4 vCPUs (Intel Xeon).", "HSE06 single point (13 atoms, 4×4×4 k-mesh, spin-polarised): 45 s on 16 vCPUs (Intel Xeon).", "Together these used 81 vCPU-minutes."]}}